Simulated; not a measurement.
{"step": "Ga–H + H on an anion → bare Ga + H₂, in a cell of charge +1", "site": "a dangling bond on Ga, backed by three N", "place": "0.7 Å into the GaN from interface 1, the Ga face, (0001), of GaN under SiO₂", "stack": "SiO₂ on the polar faces of GaN", "series": ["the step X–H + H on an anion → bare X + H₂, in a cell of charge +1 (X is the site's own atom), at the dangling bonds in a stack of SiO₂ on the polar faces of GaN"], "model": "The clean cell has 266 atoms and is 11.5 × 11.5 Å in the plane. It repeats 12 Å of GaN and 13 Å of amorphous SiO₂, with no vacuum. In the plane the GaN has r²SCAN's lattice constant (a = 3.184 Å). The film is one small, fully bonded network of about 2.3 g/cm³, which stands in for the glass. Interface 1 has 12 Ga–O bonds to the film. Interface 2 has seven N–Si and four N–Ga bonds to the film, with four Ga atoms in the film beside it. Both faces' bonding was chosen by counting electrons, to fill every bond and to offset the crystal's polarisation. The cell has one threefold Ga atom and three threefold O atoms. The cell is one of 48 networks that were annealed by switching bonds under a model of springs, with six H atoms on chosen sorts of site. The learned potential PET-MAD relaxed the lowest, and r²SCAN chose among eight for a low energy, a clean gap, a small field in the channel and a usual density. The cell was aged until 47 anneals and pushes with PET-MAD proposed nothing that r²SCAN put 0.01 eV lower. r²SCAN then relaxed its atoms and its period. A real interface has many local structures, and this is only one.", "method": "Plane-wave PAW DFT in our DFT code, with waves that fade out about a cutoff of 510 eV and end at 561, the one k-point (¼, ¼, ¼) and 0.01 eV of Gaussian smearing. A model of springs sketched routes for this step, with its possible partners and the sides from which they meet. A learned potential followed those, and proposed 4 routes. The meta-GGA r²SCAN took a single point at each one's top, and relaxed the ends of the lowest 3, with all atoms free in a fixed lattice. It ran a climbing-image nudged elastic band of five inner images on 2 of them, and the one with about the lowest top is given, with a preference for the named bonds and for low ends. The screened hybrid HSE06 then relaxed that route's ends and band again. The values in the double range-separated hybrid HISS are single points on HSE06's structures. A charge's periodic images are removed by this study's own solution of Komsa and Pasquarello's model for layered dielectrics. A band edge is the bulk's in the same functional, lined up by the potential in its layer. Every functional's start, top and end were solved with a search for lower electronic states. This is one step at one site of one model, and another mechanism can be lower. The energies have no vibrations, tunnelling or temperature.", "known_errors": "Against 10 measured activation energies of H₂'s reaction with dangling bonds and of the H's loss, with zero-point terms, HSE06 was 0.35 eV off on average (16% of their size). That missed our marks, but beat predicting no change between like cases. The others' mean misses were: HISS 0.36 eV (17%), r²SCAN 0.39 eV (18%). At the Si and Ge of a channel, its barriers counted from H₂ in the gas were on average 0.33 eV too low (21%), and its energies to free an H atom 0.48 eV too high (18%). Some of the measured barriers count from H₂ dissolved in the oxide, which could move that first error by 0.1 eV (6%) either way. Those are all in Si, SiGe, SiC or SiO₂, and no other material's, passivant's or step's energy was checked. This stack's HSE06 barrier for holes from GaN into amorphous SiO₂, at its (0001) face, is 1.16 eV (53%) under the median of 4 laboratories' measurements, which span 1.4 eV. This stack's HSE06 barrier for holes from GaN into amorphous SiO₂, at its (000-1) face, is 1.60 eV (60%) under the median of 2 laboratories' measurements, which span 1.1 eV. This stack's HSE06 barrier for electrons from GaN into amorphous SiO₂, at its (0001) face, is 0.31 eV (11%) over one laboratory's measurement. This stack's HSE06 barrier for electrons from GaN into amorphous SiO₂, at its (000-1) face, is 1.10 eV (52%) over one laboratory's measurement. In 162 cases drawn at random, a wider search from another seed found a top over 0.1 eV lower in r²SCAN for 11, by up to 1.05 eV (65% of its barrier). In 124 cases, VASP's r²SCAN barrier on the same structures differed by 0.01 eV on average (0.9%). A site alone was relaxed once from the clean stack's structure, with no search for lower forms. ", "conventions": "The reaction energy is the end's less the start's. Each is this route's own local minimum, with the reactants or the products side by side, and their lowest form can lie well under it. Atoms keep their numbers in the clean stack, but for added ones and the site's own H, which follow those, and z runs across the layers. Each near atom is given in one periodic image, so a bond may cross the cell's edge. An IAO charge is an atom's charge in our DFT code's intrinsic atomic orbitals. This thin cell's gap is wider than the bulk's, so it can hold a carrier on atoms that it would leave in a thick layer.", "bonds_in_HSE06": {"broken": ["Ga138–H267", "O259–H268"], "formed": ["H267–H268"]}, "barrier_eV": {"HSE06": 0.42, "HISS": 0.5, "r²SCAN": 0.33}, "reverse_barrier_eV": {"HSE06": 0.16, "HISS": 0.21, "r²SCAN": 0.13}, "reaction_energy_eV": {"HSE06": 0.25, "HISS": 0.29, "r²SCAN": 0.2}, "eV over the neutral dangling bond alone, H₂ in the gas and a hole at the valence edge of GaN": {"start": {"HSE06": -2.98, "HISS": -3.57, "r²SCAN": -2.3}, "top": {"HSE06": -2.56, "HISS": -3.07, "r²SCAN": -1.97}, "end": {"HSE06": -2.72, "HISS": -3.28, "r²SCAN": -2.1}}, "agreement_of_the_functionals": {"spread_of_the_barrier": "0.17 eV, or 40% of HSE06's barrier", "all_give_the_reaction_energy_one_sign": true}, "paths": {"HSE06": {"distance_along_it_angstrom": [0.0, 0.49, 0.95, 1.38, 1.79, 2.27, 2.65], "uncorrected_energy_eV": [0.0, 0.03, 0.05, 0.12, 0.44, 0.34, 0.3], "lengths_angstrom": {"Ga138–H267": [1.54, 1.55, 1.56, 1.57, 1.72, 1.89, 1.97], "O259–H268": [0.99, 0.98, 0.99, 1.02, 1.44, 1.92, 2.17], "H267–H268": [2.17, 1.8, 1.49, 1.26, 0.86, 0.77, 0.77]}}, "r²SCAN": {"distance_along_it_angstrom": [0.0, 0.46, 0.97, 1.38, 1.83, 2.23, 2.64], "uncorrected_energy_eV": [0.0, 0.03, 0.06, 0.09, 0.36, 0.29, 0.25], "lengths_angstrom": {"Ga138–H267": [1.54, 1.55, 1.56, 1.56, 1.72, 1.85, 1.96], "O259–H268": [0.99, 0.99, 1.0, 1.03, 1.46, 1.86, 2.18], "H267–H268": [2.19, 1.85, 1.47, 1.27, 0.86, 0.78, 0.77]}}}, "hydrogen's_vibrations_in_r²SCAN": {"moving_atoms_with_all_others_held": ["H267", "H268"], "harmonic_modes_per_cm": {"start": [530, 588, 640, 1166, 2084, 3138], "top": [237, 332, 894, 1032, 1454, 2700], "end": [280, 409, 440, 793, 963, 4021]}, "note": "The top's unstable mode needs atoms that are held here, so it isn't among these, and the top's zero-point term keeps a mode too many.", "zero_point_energy_to_add_eV": {"barrier": {"H": -0.093, "D": -0.066}, "reverse_barrier": {"H": -0.016, "D": -0.011}, "reaction_energy": {"H": -0.077, "D": -0.054}}}, "rates": {"about": "Estimates as (kT/h) exp(−barrier/kT), with any zero-point term above, and with no entropy or tunnelling. They are for atoms that already lie as at that end, so the supply of a reactant isn't in them. A barrier under 0.15 eV has none, nor has a path with no top between its ends, or an end that is held or that lies over a dip. The isotope ratio is from the harmonic partition functions of the modes above. An error of 0.1 eV is a factor of 18 at 125 °C, and of 6 at 400 °C.", "forward at 125 °C": {"log10_per_second": {"HSE06": 8.8, "HISS": 7.8, "r²SCAN": 9.9}, "spread_in_decades": 2.1, "rate_over_that_with_D_for_every_moving_H": 1.9}, "forward at 400 °C": {"log10_per_second": {"HSE06": 10.7, "HISS": 10.1, "r²SCAN": 11.4}, "spread_in_decades": 1.3, "rate_over_that_with_D_for_every_moving_H": 1.4}, "reverse at 125 °C": {"log10_per_second": {"HISS": 10.5}, "rate_over_that_with_D_for_every_moving_H": 1.3}, "reverse at 400 °C": {"log10_per_second": {"HISS": 11.7}, "rate_over_that_with_D_for_every_moving_H": 1.2}}, "electrons_in_HSE06": {"gap of GaN, eV": 3.21, "start": {"iao_charges": {"H267": -0.17, "H268": 0.42, "Ga138": 0.67, "O259": -0.75}}, "top": {"iao_charges": {"H267": -0.12, "H268": 0.25, "Ga138": 0.85, "O259": -0.86}}, "end": {"iao_charges": {"H267": 0.06, "H268": 0.11, "Ga138": 0.88, "O259": -0.93}}}, "ends_in_HSE06": {"start": [{"atom": "H267", "bonds_angstrom": {"Ga138": 1.545}}, {"atom": "H268", "bonds_angstrom": {"O259": 0.985}}, {"atom": "Ga138", "bonds_angstrom": {"H267": 1.545, "N124": 1.95, "N125": 1.96, "N122": 1.979}, "bond_angles_degrees": [104.5, 104.8, 107.7, 111.0, 114.1, 114.9]}, {"atom": "O259", "bonds_angstrom": {"H268": 0.985, "Si198": 1.751, "Si197": 1.809}, "bond_angles_degrees": [104.3, 116.2, 135.9]}], "end": [{"atom": "H267", "bonds_angstrom": {"H268": 0.768}}, {"atom": "H268", "bonds_angstrom": {"H267": 0.768}}, {"atom": "Ga138", "bonds_angstrom": {"N124": 1.88, "N125": 1.883, "N122": 1.907}, "bond_angles_degrees": [113.2, 115.1, 122.5]}, {"atom": "O259", "bonds_angstrom": {"Si198": 1.623, "Si197": 1.649}, "bond_angles_degrees": [144.6]}]}, "near_atoms_in_HSE06_angstrom": {"start": {"H268": [-0.67, 1.05, 0.61], "H267": [-0.15, -0.73, -0.5], "O259": [-0.12, 0.86, 1.4], "Si198": [-0.34, -0.71, 2.14], "Ga138": [-0.1, -0.71, -2.05], "H155": [-1.1, 2.13, -0.52], "O266": [0.73, -1.71, 1.52], "Si197": [1.22, 2.07, 1.32], "O229": [1.98, 1.67, -0.02], "O226": [-1.83, -1.22, 1.93], "N125": [0.43, 1.06, -2.71], "Ga141": [-0.91, 2.29, -2.06], "Ga143": [2.12, 1.57, -1.88], "Si191": [2.18, -2.25, 1.01], "O151": [2.09, -2.59, -0.59], "N122": [-1.92, -1.27, -2.6], "O219": [0.38, 3.41, 1.14], "N124": [1.18, -1.94, -2.85], "O227": [-0.1, -0.35, 3.64], "O250": [1.93, 1.99, 2.76], "Ga140": [2.91, -1.58, -2.09], "Ga137": [0.93, -3.66, -2.11], "Ga110": [0.41, 1.07, -4.64], "Ga107": [-1.84, -1.24, -4.63], "Ga109": [1.24, -1.97, -4.75], "N93": [-0.09, -0.69, -5.3]}, "top, those over 0.1 Å from the start": {"H268": [0.0, 0.0, 0.0], "H267": [-0.01, -0.67, -0.54], "O259": [0.02, 0.63, 1.29], "Ga138": [-0.09, -0.65, -2.26], "O266": [0.66, -1.87, 1.55], "Si197": [1.1, 1.94, 1.3], "O219": [0.24, 3.28, 1.19]}, "end, those over 0.1 Å from the start": {"H268": [-0.09, -0.16, -0.44], "H267": [0.06, -0.91, -0.43], "O259": [-0.04, 0.78, 1.52], "Ga138": [-0.1, -0.68, -2.38], "Si197": [1.09, 1.96, 1.33], "O227": [-0.16, -0.59, 3.74]}}, "other_routes_in_r²SCAN": ["Its top lies 0.12 eV over the given one's."], "run_times": ["r²SCAN relaxation in our DFT code (266 atoms): 59 s on 16 vCPUs (AMD EPYC).", "r²SCAN single point with a search for lower states in our DFT code, 5 runs (265 to 267 atoms): 155 to 294 s each on 16 vCPUs (AMD EPYC, Intel Xeon).", "sketches of the reaction's routes from a model of springs: 4 s on 2 vCPUs (AMD EPYC).", "searches for saddles and their ends with a learned potential, and not DFT (267 atoms): 98 s on one shared H100.", "r²SCAN single point in our DFT code, 4 runs (267 atoms): 56 to 76 s each on 16 vCPUs (AMD EPYC, Intel Xeon).", "r²SCAN relaxation of a reaction's end in our DFT code, 7 runs (265 to 267 atoms): 102 to 327 s each on 16 vCPUs (AMD EPYC, Intel Xeon).", "r²SCAN elastic band in our DFT code, 2 runs (267 atoms): 830 to 2,025 s each on 16 vCPUs (AMD EPYC, Intel Xeon).", "HSE06 relaxation in our DFT code (266 atoms): 371 s on 16 vCPUs (AMD EPYC).", "HSE06 single point with a search for lower states in our DFT code, 5 runs (265 to 267 atoms): 35 to 41 s each on one H200.", "HSE06 relaxation of a reaction's end in our DFT code, 3 runs (265 to 267 atoms): 16 to 22 s each on one H200.", "HSE06 elastic band in our DFT code (267 atoms): 101 s on one H200.", "HISS single point with a search for lower states in our DFT code, 5 runs (265 to 267 atoms): 51 to 93 s each on one H200.", "r²SCAN displacements of hydrogen in our DFT code, 3 runs (267 atoms): 487 to 920 s each on 16 vCPUs (Intel Xeon)."]}